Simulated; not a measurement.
{"molecule": "PH(OMe)", "what": "The cross section and rate for the ionisation of hydrido(methoxo)phosphorus by electrons, with its polarisability, in the gas", "formula": "CH4OP", "ligands": {"OMe": "methoxo"}, "about": "Each species is calculated as one molecule in vacuum, in its lowest form found. Molecules are chosen to fill series, and some have never been made.", "series": ["The ions of MH(OMe), in the gas", "The ions of PHX, in the gas", "The ions of PHₙ(OMe), in the gas", "The ions of PH₂₋ₙ(OMe)ₙ, in the gas"], "method": {"structure": "The lowest form found of the neutral, a doublet, from starts that the learned potential OrbMol-v2 proposed. It was relaxed in ωB97X-D3(BJ), in PySCF.", "cross_section": "The binary-encounter-Bethe (BEB) model of Kim and Rudd (Phys. Rev. A 50, 3954), a formula with no fitted constant, on the binding and kinetic energies of Hartree–Fock orbitals from PySCF 2.15.1. Those are in def2-TZVP. The level with the largest share (96%) of the orbital that ωB97X-D3(BJ)'s ion lacks is moved to ωB97M-V's vertical ionisation energy, as is any that lies above that, and the others keep Hartree–Fock's energies, which are often too deep. The rates depend strongly on those levels, so they're rougher than the peak. It's the total over all the ions that a collision gives, but leaves out excitation followed by autoionisation. Orbitals of like energies are listed together. Atoms beyond Ne have that basis uncontracted, and SBKJC core potentials, after Huo and Kim (Chem. Phys. Lett. 319, 576). Ionisation from those cores is left out.", "on_G₀W₀'s_levels": "The same sum, on ωB97X-D3(BJ)'s orbitals in that basis, with their binding energies from PySCF's G₀W₀ (density-fitted, by analytic continuation), and with no level moved. Each estimates a band of the photoelectron spectrum, without spin–orbit coupling, though beyond about 20 eV a real band often breaks up into satellites. Levels that DFT puts deeper than 40 eV only keep DFT's energies, and are marked so. A level's make-up is Löwdin's, in the free atoms' orbitals. Each spin has levels of its own, which only roughly stand for the ion's multiplets.", "dipole_and_polarisability": "ωB97M-V without its VV10 term, in PySCF, with all electrons in x2c-TZVPPall and diffuse functions. The polarisability is the electronic part alone, from the dipole in small static fields."}, "checks_against_measurements": ["On 13 measured peak cross sections of main-group molecules (etchants, CO2 and halides of Si, Ga, Ge and Sn), BEB on Hartree–Fock's levels is off by a mean of 1.54 Å² (20.6%), and it misses the limits that were set beforehand (20% in values, 50% in their differences, and 85% of those with the right sign). Its mean signed error is -9.8%, and its largest is 3.71 Å². Its differences between related molecules are 38% off, and 10 of the 11 that are clearly not zero have the right sign. On those 13, BEB on G₀W₀'s levels is off by 22.7%, and misses the limits too. On 7 more (alcohols, oxides of nitrogen and C2H2), which are too few to judge, the two are off by 12.5% and 20.6%, or 16.1% and 19.5% with a rough value for SiMe4.", "The rates, and the cross sections away from the peak, aren't checked.", "On 240 measured photoelectron bands up to 20 eV, of 50 small closed-shell molecules with no metal (matched in order), G₀W₀ is off by a mean of 0.24 eV (1.6%) and at most 1.0 eV, which passes the limit of 3% that was set beforehand. On 58 measured first bands of closed shells, many with heavy atoms, G₀W₀ is off by a mean of 0.15 eV (1.3%) and at most 0.5 eV, which passes the limit of 3% that was set beforehand. Radicals' aren't checked.", "On 16 measured polarisabilities (of hydrides, halides, three metallocenes and OsO4), ωB97M-V is off by a mean of 0.31 Å³ (3.6%), which passes the limit of 6% that was set beforehand, as do its trends. It had no case like this one, so this counts as unchecked."], "vertical_ionisation_energy_eV": {"ωB97M-V": 8.04, "PBE0-D3(BJ)": 8.27, "r²SCAN-D4": 8.28, "B2GP-PLYP-D3(BJ)": 8.1, "CCSD(T)": 8.09}, "Hartree–Fock_orbitals_[binding_eV,kinetic_eV,electrons]": [[9.0, 25.3, 1, "moved to the ionisation energy"], [10.7, 24.3, 1], [11.3, 26.9, 1], [12.8, 48.8, 1], [13.8, 42.0, 1], [14.1, 37.2, 2], [16.0, 40.3, 1], [16.5, 44.8, 1], [17.4, 33.6, 2], [17.8, 33.8, 1], [17.9, 38.6, 1], [20.9, 30.6, 1], [22.1, 27.6, 1], [25.9, 38.3, 2], [37.5, 67.5, 2], [307.1, 436.0, 2], [559.9, 794.4, 2]], "BEB_cross_section_Å²": {"10 eV": 0.256, "12 eV": 0.622, "15 eV": 1.41, "20 eV": 2.98, "30 eV": 5.49, "50 eV": 7.55, "70 eV": 7.99, "100 eV": 7.78, "200 eV": 6.17, "500 eV": 3.62, "1000 eV": 2.19}, "its_peak": {"eV": 74, "Å²": 8.0}, "BEB_rate_coefficient_for_Maxwellian_electrons_m³_per_s": {"kT = 2 eV": {"value": 3.4e-16, "with_the_methods'_highest_and_lowest_ionisation_energies": [3e-16, 3.4e-16]}, "kT = 3 eV": {"value": 2.1e-15, "with_the_methods'_highest_and_lowest_ionisation_energies": [2e-15, 2.1e-15]}, "kT = 5 eV": {"value": 1.2e-14, "with_the_methods'_highest_and_lowest_ionisation_energies": [1.1e-14, 1.2e-14]}, "kT = 10 eV": {"value": 5.7e-14, "with_the_methods'_highest_and_lowest_ionisation_energies": [5.6e-14, 5.7e-14]}}, "on_G₀W₀'s_levels": {"G₀W₀_levels_[binding_eV,kinetic_eV,electrons,make-up]": [[8.3, 27.5, 1, "80% P 3p"], [10.4, 28.9, 1, "44% P 3p, 21% O 2p"], [10.9, 31.0, 1, "41% P 3p, 24% O 2p"], [11.8, 48.7, 1, "61% O 2p"], [12.6, 44.4, 1, "47% O 2p"], [13.3, 37.2, 2, "30% H 1s, 28% O 2p"], [15.2, 43.0, 1, "39% O 2p"], [15.5, 45.5, 1, "44% O 2p"], [16.3, 33.3, 3, "41% C 2p, 27% O 2p"], [16.5, 32.1, 1, "33% C 2p, 26% O 2p"], [19.3, 30.5, 1, "33% P 3s, 23% H 1s"], [19.9, 29.3, 1, "37% P 3s, 24% H 1s"], [23.3, 38.9, 2, "35% C 2s, 26% H 1s"], [32.0, 67.5, 2, "64% O 2s"], [281.1, 435.6, 2, "99% C 1s", "DFT's"], [523.7, 793.8, 2, "100% O 1s", "DFT's"]], "BEB_cross_section_Å²": {"10 eV": 0.203, "12 eV": 0.594, "15 eV": 1.5, "20 eV": 3.31, "30 eV": 6.06, "50 eV": 8.26, "70 eV": 8.7, "100 eV": 8.44, "200 eV": 6.67, "500 eV": 3.9, "1000 eV": 2.36}, "its_peak": {"eV": 72, "Å²": 8.7}, "BEB_rate_coefficient_for_Maxwellian_electrons_m³_per_s": {"kT = 2 eV": 3.2e-16, "kT = 3 eV": 2.2e-15, "kT = 5 eV": 1.3e-14, "kT = 10 eV": 6.2e-14}, "agreement": "Its first level, at 8.26 eV, is 3% above ωB97M-V's vertical ionisation energy. Its peak is 9% above that on Hartree–Fock's levels, and its rate at kT = 3 eV is 3% above theirs."}, "in_ωB97M-V": {"dipole_moment_D": 1.19, "mean_polarisability_Å³": 6.95}, "atoms_in_ωB97X-D3(BJ)_Å": "P 0.000 0.000 0.000; H 0.812 -0.748 -0.894; C 0.776 2.221 1.125; O 1.132 1.162 0.238; H 0.589 1.837 2.132; H 1.618 2.913 1.151; H -0.115 2.746 0.767", "run_times": ["ωB97X-D3(BJ) relaxations of a neutral species, with its vibrations, and its single points in four functionals and with spin–orbit coupling, and its ions at that structure, its Hartree–Fock orbitals and its dipole in small fields, in PySCF (7 atoms): 256 s on 4 vCPUs (AMD EPYC).", "ωB97X-D3(BJ) single points of a neutral and its cation, with the neutral's Hartree–Fock orbitals and G0W0 levels, in PySCF (7 atoms): 24 s on 4 vCPUs (AMD EPYC)."]}